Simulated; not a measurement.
{"formula": "Zr5In", "space_group": "P-62m", "property": "Bader charges", "method": {"name": "r²SCAN, with Bader's analysis of the density", "program": "our DFT code", "known_error": "In our tests on over 100 crystals, our DFT code's and VASP's mean charges of an element differed by 0.01 e in the median, and by about 0.3 e at most, in perchlorates, where our DFT code's match a calculation with all the electrons."}, "notes": ["A Bader charge is not an oxidation state: in a salt it's usually smaller, and in an alloy it also counts how the atoms share the space.", "Our own script averages the atoms' charges, and gives any maximum of the density on a bond between two like atoms of a non-metal or metalloid to those atoms.", "Electrons between the atoms, as in an electride, count as an atom's unless the density has a maximum there."], "caution": "The crystal's structure or ground state is in some doubt; see the notes after the results.", "structure": {"cell": {"a": 5.546, "c": 5.186}, "sites": [["Zr", "2c", "1/3", "2/3", 0], ["Zr", "3g", 0.3229, 0, 0.5], ["In", "1a", 0, 0, 0]], "relaxed_in": "r²SCAN", "starting_structure": "a calculated one from the Open Quantum Materials Database"}, "values": {"mean_charges_e": {"Zr": 0.24, "In": -1.19}, "mean_basin_volumes_Å3": {"Zr": 22.2, "In": 27.2}}, "ground_state": {"method": "r²SCAN", "program": "our DFT code", "energy_above_hull_meV_per_atom": 64, "magnetic_order": "none"}, "notes_on_the_results": {"notes": ["The remaining notes are on the crystal's structure and ground state.", "Another structure of this formula, one from Alexandria in space group Cmmm, lies 34 meV per atom below the crystal."]}, "run_times": {"this_property": ["Our DFT code, r²SCAN single point with Bader charges (6 atoms, 810 k-points): 26 s on 4 vCPUs (Intel Xeon)."]}}